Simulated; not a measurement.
{"property": "binding of a point defect to a dislocation", "host": "C", "host_structure": "diamond-cubic", "dislocation": "Lomer edge dislocation", "burgers_vector": "1/2⟨110⟩, 2.52 Å long", "line": "⟨110⟩", "glide_plane": "{001}", "form": "5/7 ring (rings as seen along the line)", "defect": "Ni in place of C", "series": ["Substitutes for C, and its vacancy, at the Lomer edge dislocation in diamond, by defect", "Ni in place of C at the dislocations of diamond, by dislocation", "Substitutional Ni at the Lomer edge dislocation in diamond-cubic elements, by host"], "definition": "The defect's energy in the perfect crystal less that at its best place found at the core, each over the same cell without it, so that a positive value means attraction. The defect is defined by the atoms added and removed, and may take any shape. The main value has the Fermi level at the middle of each method's own gap, and on each side the charge that HSE06 makes stable there, among those found. The cores' own bands keep their filling.", "cell": "A periodic cell of 560 atoms, 10.1 Å long along the line, has two straight dislocations of opposite sign. Each lies 12 Å from the nearest other, and the cell was strained to cancel its mean stress, except along the line. One dislocation takes the defect.", "method": "Plane-wave PAW DFT in our DFT code, at 0 K, with no vibrations or spin–orbit coupling. Every run has a cutoff of 330 eV (the middle of its fade, and below the program's default for many elements) and Gaussian smearing of 0.01 eV. r²SCAN relaxed the structures, at its own lattice. The values in HSE06 and a dielectric-dependent r²SCAN hybrid (17.3% exact exchange, which is 1/ε∞ in r²SCAN) are single points on those. Each supercell's energy follows our DFT code's search for lower electronic states, magnetic ones included. The reference is a perfect supercell of 576 atoms with the same length along the line. Forces are under 0.02 eV/Å, at the k-point (¼, ¼, ¼). Charged cells have Kumagai and Oba's correction, with r²SCAN's static permittivity (a mean of 5.8), and the two cells are aligned by the potential at the atoms farthest from the cores. A charge counts only where our own test finds its carriers bound to the defect, and not spread through the cell or along a core. A carrier that only a hybrid's own relaxation would trap is missed.", "search": "At the core the learned potential PET-OMat made 57 relaxations, from unlike sites and from random leaps. At each charge of the main search another learned potential relaxed 37 starts. DFT relaxed 6 structures: the lowest of those and some sites picked for their strain or bonding, and at other charges its own lowest. The perfect crystal was searched likewise, with 7 in DFT.", "known_errors": "This kind of calculation missed its small check against measurements. In Si, r²SCAN binds neutral O 44% and neutral B 90% more strongly than measured, and neutral Au 53% more weakly, though measurements average over sites. A weaker check of sites, mostly against images of nitride alloys, passed with 9 of 10: in eight cases in GaN, AlN and diamond (four from one experiment) r²SCAN puts the solute on the observed side of the core, as its size alone would, and in GaN it picks the dislocation that gathers more Al, but not the one that gathers more Mg. Binding energies in other hosts, and the charge levels, are unchecked. In 15 repeats, a cell with 1.8 times the atoms changed r²SCAN's binding by 0.025 eV (3%) on average, and by up to 0.08 eV (20%) for a charged dopant in GaAs. In 5, a longer line changed it by 0.016 eV (1%) on average. In 29 random cases, two searches from different seeds, one twice as wide and neither with exchanges of atoms, gave main values within 0.05 eV in 25. For a vacancy and an interstitial in SiC they differed by 0.6 and 0.7 eV (19 and 66%). In 6 cases the energy at some charge differed by over 0.1 eV, so the other charges and the levels are less sure. On 67 bindings in 14 semiconductors, r²SCAN in VASP differed by 0.024 eV (2%) on average, and at most by 0.18 eV (43%), for Cu in InP. That leaves out five in which VASP ended in another spin state, and those in which it gave no value. In 58 tests of r²SCAN, PBEsol and RPBE on small cells, these settings gave forces within 0.5% of those at 600 eV with the default cores.", "doubts": ["Some of these results are doubtful; see the notes after them."], "charge": {"at_the_core": -1, "in_the_perfect_crystal": -1}, "binding_energy_eV": {"r²SCAN": 5.96, "HSE06": 6.09, "dielectric-dependent r²SCAN hybrid": 6.06}, "agreement": "All find attraction. They span 0.13 eV, or 2% of their mean size.", "by_charge": {"+2": {"r²SCAN at the core": "not calculated", "r²SCAN in the perfect crystal": "4 C at 1.76 Å, 0.0 μB"}, "+1": {"r²SCAN at the core": "4 C at 1.86–1.94 Å, 1.0 μB", "r²SCAN in the perfect crystal": "4 C at 1.75–1.78 Å, 1.0 μB", "binding_eV": {"r²SCAN": 4.53, "HSE06": 4.59}}, "0": {"r²SCAN at the core": "4 C at 1.88–1.89 Å, 0.0 μB", "r²SCAN in the perfect crystal": "4 C at 1.76–1.77 Å, 2.0 μB", "binding_eV": {"r²SCAN": 5.55, "HSE06": 5.65}}, "−1": {"r²SCAN at the core": "4 C at 1.85–1.90 Å, 1.0 μB", "r²SCAN in the perfect crystal": "4 C at 1.76–1.77 Å, 3.0 μB", "binding_eV": {"r²SCAN": 5.96, "HSE06": 6.09}}, "−2": {"r²SCAN at the core": "4 C at 1.89 Å, 2.0 μB", "r²SCAN in the perfect crystal": "4 C at 1.76–1.77 Å, 2.0 μB", "binding_eV": {"r²SCAN": 7.01, "HSE06": 7.13}}}, "charge_levels": {"about": "Transitions between the charges that count, in eV above the perfect crystal's valence edge, so with no shallow, hydrogen-like ones. HSE06 has only the charges that r²SCAN makes stable, or nearly so, in or near its gap, at the core or in the crystal. The core's are given only within the window in which the clean core stays neutral, as judged by the clean array's bands and by opening a bond to trap two carriers.", "r²SCAN": {"crystal's_gap": 4.38, "in_the_perfect_crystal": {"+2/+1": 0.06, "+1/0": 1.11, "0/−1": 2.28, "−1/−2": 4.24}, "window": [0.05, 3.5], "at_the_core": {"+1/0": 0.09, "0/−1": 1.88, "−1/−2": 3.19}, "binding_eV_with_the_Fermi_level_at_the_window's_ends": [4.52, 6.27]}, "HSE06": {"crystal's_gap": 5.29, "in_the_perfect_crystal": {"+2/+1": 0.22, "+1/0": 1.37, "0/−1": 2.6, "−1/−2": 4.7}, "window": [0.03, 4.49], "at_the_core": {"+1/0": 0.31, "0/−1": 2.16, "−1/−2": 3.66}, "binding_eV_with_the_Fermi_level_at_the_window's_ends": [4.4, 6.92]}}, "by_place": {"about": "r²SCAN's binding at each unlike place that it relaxed, with the charge 0 there and in the perfect crystal. ", "columns": ["x from the core's middle (Å)", "y", "the clean site's volume (% over the crystal's)", "nearest atoms", "binding (eV)"], "rows": [[0.0, -1.2, 29.4, "4 C at 1.88–1.89 Å, with 0 μB, for 2 in the crystal", 5.55], [6.3, -4.4, 0.6, "4 C at 1.76–1.77 Å", 0.39, "between the dislocations"], [0.0, 3.5, -14.0, "4 C at 1.66–1.73 Å, with 0 μB, for 2 in the crystal", -1.81]]}, "structures_in_r²SCAN": {"about": "Of the main states. Atoms are given in Å from the guest, with z along the line, and at the core y normal to {001}. The crystal's nearest neighbours are 1.54 Å apart. A Löwdin charge depends on its basis, and suits only a comparison of the two places.", "clean_core": {"period_ang": 2.52, "in_5.03_ang_of_line": {"rings_of_3_4_5_or_7_atoms": {"5": 4, "7": 4}, "atoms_without_their_four_usual_neighbours": {}}, "shortest_and_longest_bonds_ang": {"C–C": [1.44, 1.79]}, "least_and_greatest_bond_angle_deg": [98, 129]}, "at_the_core": {"ang_from_the_core's_middle": 1.3, "side": "away from the extra half-plane (stretched)", "clean_site's_Voronoi_volume_percent_over_the_crystal's": 29.4, "clean_site's_neighbours": {"C": 4}, "electron's_potential_energy_at_the_clean_site_over_the_far_atoms'_eV": -0.71, "nearest_atoms": "4 C at 1.85–1.90 Å", "ang_off_its_site": 0.28, "host_atoms_that_moved_over_0.3_bonds": 0, "Lowdin_charge_e": 0.96, "moment_added_to_the_cell_muB": 1.0, "guest's_Hirshfeld_moment_muB": 0.64, "charge_correction_eV": 0.19, "atoms": ["Ni 0.00 0.00 0.00", "C 0.00 -1.31 1.31", "C 0.00 -1.31 -1.31", "C -1.78 0.68 0.00", "C 1.78 0.68 0.00", "C 0.00 -0.29 -2.49", "C 0.00 -0.29 2.49", "C 1.81 1.52 -1.25", "C -1.81 1.52 -1.25", "C -1.81 1.52 1.25", "C 1.81 1.52 1.25"]}, "in_the_perfect_crystal": {"nearest_atoms": "4 C at 1.76–1.77 Å", "ang_off_its_site": 0.0, "host_atoms_that_moved_over_0.3_bonds": 0, "Lowdin_charge_e": 1.03, "moment_added_to_the_cell_muB": 3.0, "guest's_Hirshfeld_moment_muB": 1.34, "charge_correction_eV": 0.2, "atoms": ["Ni 0.00 0.00 0.00", "C 0.84 -0.59 -1.44", "C 0.84 -0.59 1.44", "C 0.00 1.77 0.00", "C -1.66 -0.59 0.00", "C 0.02 -0.01 2.55", "C 0.02 -0.01 -2.55", "C -2.22 -0.01 1.26", "C -0.73 2.10 1.26", "C -2.22 -0.01 -1.26", "C -0.73 2.10 -1.26", "C 1.46 2.10 0.00", "C -1.49 -2.08 0.00", "C 2.21 -0.01 -1.29", "C 2.21 -0.01 1.29", "C 0.75 -2.08 -1.29", "C 0.75 -2.08 1.29"]}}, "notes_on_the_results": {"doubts": ["So whatever happens over about 5 Å from a core may owe more to the cell than to a lone dislocation."]}, "run_times": ["r²SCAN relaxation of the host alone in the dipole's cell, with a search for lower electronic states, in our DFT code (560 atoms): 339 s on 8 vCPUs (AMD EPYC).", "a search of a defect's sites and shapes, with the learned potential PET-OMat, 2 runs (560 to 576 atoms): 293 to 363 s each on 16 vCPUs (AMD EPYC).", "r²SCAN relaxation of the defect in the dipole's cell, with a search for lower electronic states, in our DFT code, 6 runs (560 atoms): 18 to 29 s each on one H100.", "relaxations with a learned potential, and not DFT, 10 runs (560 to 576 atoms): 6 to 13 s each on one shared H100.", "HSE06 single point of the defect in the dipole's cell, with a search for lower electronic states, in our DFT code, 4 runs (560 atoms): 43 to 56 s each on one H100.", "HSE06 single point of the host alone in the dipole's cell, with a search for lower electronic states, in our DFT code (560 atoms): 21 s on one H200.", "r²SCAN relaxation of carriers that the clean core traps, in the dipole's cell, with a search for lower electronic states, in our DFT code, 2 runs (560 atoms): 445 to 2,390 s each on 8 vCPUs (AMD EPYC).", "dielectric-dependent r²SCAN hybrid single point of the defect in the dipole's cell, with a search for lower electronic states, in our DFT code (560 atoms): 66 s on one H100.", "dielectric-dependent r²SCAN hybrid single point of the host alone in the dipole's cell, with a search for lower electronic states, in our DFT code (560 atoms): 33 s on one H200.", "r²SCAN relaxation of the host alone in the perfect supercell, with a search for lower electronic states, in our DFT code (576 atoms): 261 s on 8 vCPUs (AMD EPYC).", "r²SCAN relaxation of the defect in the perfect supercell, with a search for lower electronic states, in our DFT code, 7 runs (576 atoms): 22 to 50 s each on one H100.", "HSE06 single point of the defect in the perfect supercell, with a search for lower electronic states, in our DFT code, 5 runs (576 atoms): 31 to 91 s each on one H100.", "HSE06 single point of the host alone in the perfect supercell, with a search for lower electronic states, in our DFT code (576 atoms): 25 s on one H200.", "dielectric-dependent r²SCAN hybrid single point of the defect in the perfect supercell, with a search for lower electronic states, in our DFT code (576 atoms): 45 s on one H100.", "dielectric-dependent r²SCAN hybrid single point of the host alone in the perfect supercell, with a search for lower electronic states, in our DFT code (576 atoms): 42 s on one H200."]}